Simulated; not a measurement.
{"formula": "RbBiBeS3", "space_group": "P2_1/m", "property": "effective masses", "method": {"name": "r²SCAN+rVV10 without spin–orbit coupling or phonons, as the bare bands' conductivity masses, averaged over each edge's carriers at 300 K", "program": "The DFT code and BoltzTraP2 26.3.1", "known_error": "Without spin–orbit coupling, masses in compounds of Tl, Pb, Bi, Po or At can be far off, and in our tests on two lead chalcogenides were about four times the measured ones or more."}, "notes": ["A carrier's mass is the harmonic mean over directions.", "The distance to the next band is the least at one k-point, among the states within 0.1 eV of the edge.", "Spin–orbit coupling on its heavy atoms can change the masses markedly.", "Coordinates of k are in the reciprocal axes of the conventional cell.", "The remaining notes are on the crystal's structure and ground state.", "Without spin–orbit coupling, the gap in r²SCAN+rVV10 of a compound of Pb, Bi or Po can be far wider than the real one, as it is in PbTe and Bi₂Te₃.", "With spin–orbit coupling a gap in r²SCAN+rVV10 is usually too narrow, so it needn't be nearer the real one than the gap without."], "caution": "Some of these results are doubtful; see the notes after them.", "values": {"electron_mass_mₑ": 0.81, "electron_masses_by_direction_mₑ": {"at 6° from [101]": 0.41, "along b": 0.89, "at 3° from [10−1]": 6.6}, "electron_density_of_states_mass_mₑ": 1.2, "effective_density_of_conduction_states_at_300_K_per_cm3": 3.4e+19, "conduction_bottom_at": "zone-boundary point k = (0.5, 0, −0.5)", "distance_to_the_next_conduction_band_eV": 0.91, "hole_mass_mₑ": 1.5, "hole_masses_by_direction_mₑ": {"along b": 0.88, "at 5° from [101]": 1.4, "at 7° from [10−1]": 10}, "hole_density_of_states_mass_mₑ": 4.6, "effective_density_of_valence_states_at_300_K_per_cm3": 2.5e+20, "valence_top_at": "near k = (0, 0.2, 0)", "distance_to_the_next_valence_band_eV": 0.09}, "structure": {"cell": {"a": 9.059, "b": 3.876, "c": 9.442, "beta": 106.13}, "sites": [["Rb", "2e", 0.2214, 0.25, 0.1766], ["Bi", "2e", 0.1491, 0.25, 0.6564], ["Be", "2e", 0.5981, 0.25, 0.0755], ["S", "2e", 0.4847, 0.25, 0.849], ["S", "2e", 0.839, 0.25, 0.1313], ["S", "2e", 0.8488, 0.25, 0.5656]], "relaxed_in": "r²SCAN+rVV10", "starting_structure": "a calculated one from the Alexandria database"}, "ground_state": {"method": "r²SCAN+rVV10", "program": "dft", "energy_above_hull_meV_per_atom": 70, "magnetic_order": "none"}, "notes_on_the_results": {"notes": ["The valence band comes within 0.02 eV of its top at a point near k = (0, 0.05, 0.5) too.", "HSE06 puts a band edge in another valley, so the masses may differ from these."]}, "run_times": {"this_property": ["r²SCAN+rVV10 single point with band energies, 6 runs (12 atoms, 30 k-points): from 6 s (bands at 52 k-points) to 20 s (bands at 263 k-points) on 16 vCPUs (Intel Xeon), summing to 84 s.", "r²SCAN+rVV10 single point with band energies (12 atoms, 30 k-points, bands at 1 k-point): 13 s on 4 vCPUs (Intel Xeon).", "BoltzTraP2, band interpolation and Boltzmann transport (12 atoms, 3 bands, 820 irreducible k-points): 22 s on 4 vCPUs (AMD EPYC).", "Together these used 25 vCPU-minutes."]}}